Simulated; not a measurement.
{"series": "Permittivity and gap: perovskite SrTiO₃, as a (hkl) film clamped to the lattice of SrIrO₃", "what_changes": "the film's plane", "about": "These values are gathered from the members' own records, and the series may have further members that aren't given here. A pair of members is compared in the methods that have both. The methods disagree on it if two put it in opposite orders, each by more than any stated margin, and it's otherwise too close to tell if one is within that margin. Signs are counted likewise. A percentage is null where the mean size is within the margin. Agreement between methods doesn't show that they're right.", "quantities": [{"quantity": "1000 over the static permittivity normal to the film", "methods_and_checks": ["DFT in VASP at 0 K, in small ordered cells, from structures that the learned potential PET-MAD proposed. Each functional has its own relaxations. A ferroelectric cell's permittivity is that of one frozen domain. So a dopant or strain that makes it more polar can lower it here, and yet raise it at room temperature, by bringing the Curie point nearer. No such permittivity has a check against measurements. Of the checks against measurements that bear on such cells, r²SCAN+rVV10 passed 2 and missed 3, as the members' records say. Undoped SrTiO₃ is slightly ferroelectric here in r²SCAN+rVV10 and PBEsol, but not in the LDA, so a change that undoes this can raise its permittivity. The real crystal isn't polar even when cold, because of its ions' quantum motion, which is left out here."], "members": [{"member": "(001)", "note": "By formal charges, its ions' shifts give a polarisation in µC/cm² of 16.7 in r²SCAN+rVV10, 18.6 in PBEsol and 15 in the LDA. Its own record lists a doubt.", "r²SCAN+rVV10": 4.6, "PBEsol": 3.5, "LDA": 6.0}, {"member": "(110)", "note": "By formal charges, its ions' shifts give a polarisation in µC/cm² of 14.3 in r²SCAN+rVV10, 17.2 in PBEsol and 9.4 in the LDA. Its own record lists a doubt.", "r²SCAN+rVV10": 1.8, "PBEsol": 4.4, "LDA": 2.4}, {"member": "(111)", "note": "By formal charges, its ions' shifts give a polarisation in µC/cm² of 14.4 in r²SCAN+rVV10, 16.9 in PBEsol and 7.9 in the LDA. Its own record lists a doubt.", "r²SCAN+rVV10": 5.1, "PBEsol": 6.3, "LDA": 0.9}], "agreement": {"margin": 0.3, "all methods": {"on_each_member's_sign": {"agree": 3, "disagree": 0}, "on_each_pair's_order": {"agree": 0, "disagree": 3}}, "PBEsol against r²SCAN+rVV10": {"on_each_member's_sign": {"agree": 3, "disagree": 0}, "on_each_pair's_order": {"agree": 2, "disagree": 1}, "mean_difference": 0.9, "mean_absolute_difference_as_percent_of_the_mean_size": 42.6, "mean_absolute_difference_in_changes_between_members_as_percent_of_their_mean_size": 112.1}, "LDA against r²SCAN+rVV10": {"on_each_member's_sign": {"agree": 3, "disagree": 0}, "on_each_pair's_order": {"agree": 1, "disagree": 2}, "mean_difference": -0.733, "mean_absolute_difference_as_percent_of_the_mean_size": 53.9, "mean_absolute_difference_in_changes_between_members_as_percent_of_their_mean_size": 169.7}}}, {"quantity": "1000 over the mean static permittivity", "methods_and_checks": ["DFT in VASP at 0 K, in small ordered cells, from structures that the learned potential PET-MAD proposed. Each functional has its own relaxations. A ferroelectric cell's permittivity is that of one frozen domain. So a dopant or strain that makes it more polar can lower it here, and yet raise it at room temperature, by bringing the Curie point nearer. No such permittivity has a check against measurements. Of the checks against measurements that bear on such cells, r²SCAN+rVV10 passed 2 and missed 3, as the members' records say. Undoped SrTiO₃ is slightly ferroelectric here in r²SCAN+rVV10 and PBEsol, but not in the LDA, so a change that undoes this can raise its permittivity. The real crystal isn't polar even when cold, because of its ions' quantum motion, which is left out here."], "members": [{"member": "(001)", "note": "By formal charges, its ions' shifts give a polarisation in µC/cm² of 16.7 in r²SCAN+rVV10, 18.6 in PBEsol and 15 in the LDA. In the LDA a direction is too flat to resolve, so the value may be as low as 0. Its own record lists a doubt.", "r²SCAN+rVV10": 5.8, "PBEsol": 5.2, "LDA": 3.7}, {"member": "(110)", "note": "By formal charges, its ions' shifts give a polarisation in µC/cm² of 14.3 in r²SCAN+rVV10, 17.2 in PBEsol and 9.4 in the LDA. Its own record lists a doubt.", "r²SCAN+rVV10": 1.5, "PBEsol": 4.4, "LDA": 1.9}, {"member": "(111)", "note": "By formal charges, its ions' shifts give a polarisation in µC/cm² of 14.4 in r²SCAN+rVV10, 16.9 in PBEsol and 7.9 in the LDA. Its own record lists a doubt.", "r²SCAN+rVV10": 4.1, "PBEsol": 4.2, "LDA": 1.2}], "agreement": {"margin": 0.3, "all methods": {"on_each_member's_sign": {"agree": 3, "disagree": 0}, "on_each_pair's_order": {"agree": 2, "disagree": 1}}, "PBEsol against r²SCAN+rVV10": {"on_each_member's_sign": {"agree": 3, "disagree": 0}, "on_each_pair's_order": {"agree": 2, "disagree": 0, "too_close_to_tell": 1}, "mean_difference": 0.8, "mean_absolute_difference_as_percent_of_the_mean_size": 31.6, "mean_absolute_difference_in_changes_between_members_as_percent_of_their_mean_size": 81.4}, "LDA against r²SCAN+rVV10": {"on_each_member's_sign": {"agree": 3, "disagree": 0}, "on_each_pair's_order": {"agree": 2, "disagree": 1}, "mean_difference": -1.53, "mean_absolute_difference_as_percent_of_the_mean_size": 47.4, "mean_absolute_difference_in_changes_between_members_as_percent_of_their_mean_size": 76.7}}}, {"quantity": "the permittivity between fields of ±1 MV/cm normal to the film", "methods_and_checks": ["DFT in VASP at 0 K, in small ordered cells, from structures that the learned potential PET-MAD proposed. Each functional has its own relaxations. Of the checks against measurements that bear on such cells, r²SCAN+rVV10 passed none and missed 1, as the members' records say."], "members": [{"member": "(001)", "note": "Its own record lists a doubt.", "r²SCAN+rVV10": 155.0, "PBEsol": 170.0, "LDA": 135.0}, {"member": "(110)", "note": "The field switches it in every functional. Its own record lists a doubt.", "r²SCAN+rVV10": 265.0, "PBEsol": 289.0, "LDA": 239.0}, {"member": "(111)", "note": "The field switches it in every functional. Its own record lists a doubt.", "r²SCAN+rVV10": 334.0, "PBEsol": 372.0, "LDA": 298.0}], "agreement": {"margin": 8.9, "all methods": {"on_each_member's_sign": {"agree": 3, "disagree": 0}, "on_each_pair's_order": {"agree": 3, "disagree": 0}}, "PBEsol against r²SCAN+rVV10": {"on_each_member's_sign": {"agree": 3, "disagree": 0}, "on_each_pair's_order": {"agree": 3, "disagree": 0}, "mean_difference": 25.7, "mean_absolute_difference_as_percent_of_the_mean_size": 10.2, "mean_absolute_difference_in_changes_between_members_as_percent_of_their_mean_size": 12.8}, "LDA against r²SCAN+rVV10": {"on_each_member's_sign": {"agree": 3, "disagree": 0}, "on_each_pair's_order": {"agree": 3, "disagree": 0}, "mean_difference": -27.3, "mean_absolute_difference_as_percent_of_the_mean_size": 10.9, "mean_absolute_difference_in_changes_between_members_as_percent_of_their_mean_size": 8.9}}}, {"quantity": "the gap, in eV", "methods_and_checks": ["DFT in VASP at 0 K, in small ordered cells, from structures that the learned potential PET-MAD proposed. Each functional has its own relaxations, but for the hybrids and any G₀W₀, which are on the r²SCAN+rVV10 structures. Of the checks against measurements that bear on such cells, HSE06 passed 1 and missed none, as the members' records say."], "members": [{"member": "(001)", "note": "Its own record lists a doubt.", "r²SCAN+rVV10": 2.5, "PBEsol": 2.15, "LDA": 2.1, "HSE06": 3.62, "dielectric-dependent hybrid": 3.58}, {"member": "(110)", "note": "Its own record lists a doubt.", "r²SCAN+rVV10": 2.34, "PBEsol": 2.07, "LDA": 2.02, "HSE06": 3.46, "dielectric-dependent hybrid": 3.42}, {"member": "(111)", "note": "Its own record lists a doubt.", "r²SCAN+rVV10": 2.43, "PBEsol": 2.1, "LDA": 2.01, "HSE06": 3.54, "dielectric-dependent hybrid": 3.5}], "agreement": {"margin": 0.02, "all methods": {"on_each_member's_sign": {"agree": 3, "disagree": 0}, "on_each_pair's_order": {"agree": 2, "disagree": 0, "too_close_to_tell": 1}}, "PBEsol against r²SCAN+rVV10": {"on_each_member's_sign": {"agree": 3, "disagree": 0}, "on_each_pair's_order": {"agree": 3, "disagree": 0}, "mean_difference": -0.317, "mean_absolute_difference_as_percent_of_the_mean_size": 13.1, "mean_absolute_difference_in_changes_between_members_as_percent_of_their_mean_size": 50.0}, "LDA against r²SCAN+rVV10": {"on_each_member's_sign": {"agree": 3, "disagree": 0}, "on_each_pair's_order": {"agree": 2, "disagree": 0, "too_close_to_tell": 1}, "mean_difference": -0.38, "mean_absolute_difference_as_percent_of_the_mean_size": 15.7, "mean_absolute_difference_in_changes_between_members_as_percent_of_their_mean_size": 62.5}, "HSE06 against r²SCAN+rVV10": {"on_each_member's_sign": {"agree": 3, "disagree": 0}, "on_each_pair's_order": {"agree": 3, "disagree": 0}, "mean_difference": 1.12, "mean_absolute_difference_as_percent_of_the_mean_size": 46.1, "mean_absolute_difference_in_changes_between_members_as_percent_of_their_mean_size": 6.3}, "dielectric-dependent hybrid against r²SCAN+rVV10": {"on_each_member's_sign": {"agree": 3, "disagree": 0}, "on_each_pair's_order": {"agree": 3, "disagree": 0}, "mean_difference": 1.08, "mean_absolute_difference_as_percent_of_the_mean_size": 44.4, "mean_absolute_difference_in_changes_between_members_as_percent_of_their_mean_size": 6.3}}}]}